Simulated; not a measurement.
{"formula": "Ba2FeHfO6", "space_group": "Fm-3m", "property": "phonon spectrum", "method": {"name": "harmonic phonons by finite displacements in r²SCAN+U", "program": "Our DFT code for the forces and phonopy 4.13 for the interpolation, with our own scripts for the force constants and sums", "known_error": "In our tests of r²SCAN, 11 of 136 crystals with a measured structure had an imaginary mode, and in 7 crystals whose lowest mode was at 20i to 73i cm⁻¹, VASP's lay within 9 cm⁻¹ of it."}, "notes": ["The force constants are from frozen waves at 4 distinct wavevectors, on a superlattice that is at least 11 Å across.", "Its magnetic state has less symmetry than its space group, as has any distortion that comes with it, which can split modes, and where it makes two kinds of one named point, the softer is listed.", "The electrons are smeared by 0.15 eV, which weakens any anomaly that comes from the Fermi surface.", "The zone's boundary is listed only where a wave doubles the cell.", "r²SCAN can invent an imaginary mode in a magnetic metal: in our test it gave a stable ferromagnet (hcp Co) a large one, in two programs.", "The k-points can move a metal's low modes far: in our tests a denser mesh raised one by half in one metal, and made a large imaginary one real in another.", "The dispersion's lines are in the reciprocal axes of the conventional cell, and run from Γ up to the wave that doubles the primitive cell. A point with * is interpolated, which is least sure for the lowest branches, and can make a real mode imaginary. The moments make some equivalent directions unlike. Each line is only one of those, and its indices don't say which.", "A negative frequency is an imaginary one.", "The values leave out spin–orbit coupling.", "The remaining notes are on the crystal's structure and ground state.", "r²SCAN+U can choose the wrong magnetic order, or give one to a crystal that really has none."], "caution": "Some of these results are doubtful; see the notes after them.", "values": {"has_imaginary_modes": true, "most_imaginary_frequency_cm-1": -300, "most_imaginary_at": "L", "highest_frequency_cm-1": 715, "optical_frequencies_at_gamma_cm-1": [126, 126, 126, 140, 140, 140, 156, 156, 157, 224, 224, 226, 277, 277, 278, 301, 301, 302, 389, 390, 390, 396, 398, 490, 490, 490, 715], "frequencies_at_zone_boundary_cm-1": {"L": [-300, -9, 15, 103, 106, 106, 112, 126, 129, 166, 167, 173, 203, 203, 225, 234, 248, 296, 297, 302, 302, 342, 344, 363, 363, 414, 425, 512, 512, 679], "X": [96, 96, 101, 102, 102, 136, 137, 137, 138, 179, 230, 238, 238, 272, 272, 294, 295, 301, 320, 321, 343, 346, 406, 425, 437, 443, 453, 471, 471, 661]}, "dispersion_cm-1": {"(ζ, 0, 0)": {"ζ = 0": [0, 0, 0, 126, 126, 126, 140, 140, 140, 156, 156, 157, 224, 224, 226, 277, 277, 278, 301, 301, 302, 389, 390, 390, 396, 398, 490, 490, 490, 715], "ζ = 1/2*": [57, 57, 102, 114, 114, 114, 136, 137, 137, 167, 167, 205, 206, 229, 231, 269, 288, 289, 290, 297, 297, 373, 374, 376, 386, 414, 465, 465, 507, 695], "ζ = 1": [96, 96, 101, 102, 102, 136, 137, 137, 138, 179, 230, 238, 238, 272, 272, 294, 295, 301, 320, 321, 343, 346, 406, 425, 437, 443, 453, 471, 471, 661]}, "(ζ, ζ, 0)": {"ζ = 0": [0, 0, 0, 126, 126, 126, 140, 140, 140, 156, 156, 157, 224, 224, 226, 277, 277, 278, 301, 301, 302, 389, 390, 390, 396, 398, 490, 490, 490, 715], "ζ = 1/2*": [-183, 64, 73, 103, 107, 115, 119, 131, 158, 170, 171, 208, 208, 209, 236, 247, 256, 297, 299, 299, 325, 346, 364, 367, 394, 416, 439, 439, 533, 684], "ζ = 1": [96, 96, 101, 102, 102, 137, 137, 137, 138, 180, 229, 238, 238, 269, 269, 295, 295, 303, 321, 321, 345, 345, 405, 425, 435, 443, 453, 471, 471, 661]}, "(ζ, ζ, ζ)": {"ζ = 0": [0, 0, 0, 126, 126, 126, 140, 140, 140, 156, 156, 157, 224, 224, 226, 277, 277, 278, 301, 301, 302, 389, 390, 390, 396, 398, 490, 490, 490, 715], "ζ = 1/4*": [35, 35, 62, 99, 116, 119, 120, 141, 148, 148, 181, 182, 183, 196, 197, 265, 282, 289, 290, 297, 298, 352, 352, 381, 382, 401, 423, 506, 507, 702], "ζ = 1/2": [-300, -9, 15, 103, 106, 106, 112, 126, 129, 166, 167, 173, 203, 203, 225, 234, 248, 296, 297, 302, 302, 342, 344, 363, 363, 414, 425, 512, 512, 679]}}, "density_of_states": {"bin_width_cm-1": 40, "percent_of_modes": [1, 3, 15, 9, 8, 10, 7, 11, 8, 7, 7, 3, 3, 1, 0, 0, 2, 1], "percent_imaginary": 1.8}, "mean_frequency_cm-1": null, "zero_point_energy_meV_per_atom": null, "vibrational_entropy_J_per_K_mol_atoms": null, "isochoric_heat_capacity_J_per_K_mol_atoms": null}, "structure": {"cell": {"a": 8.134}, "sites": [["Ba", "8c", 0.25, 0.25, 0.25], ["Fe", "4a", 0, 0, 0], ["Hf", "4b", 0.5, 0.5, 0.5], ["O", "24e", 0.2446, 0, 0]], "relaxed_in": "r²SCAN+U (U = 2.5 eV on Fe)", "starting_structure": "a calculated one from the Alexandria database"}, "ground_state": {"method": "r²SCAN+U", "program": "our DFT code", "energy_above_hull_meV_per_atom": 55, "magnetic_order": "antiferromagnetic"}, "notes_on_the_results": {"notes": ["The imaginary modes weren't calculated again with more k-points, although too few can make one where the bands are steep.", "There are imaginary modes at 1 of the 4 wavevectors that were calculated. The lowest calculated mode is 300i cm⁻¹ at L. It has 93% of its kinetic energy on O. O moves furthest. So the crystal, as calculated, would distort at 0 K.", "The sums over the modes don't count as values, since they need every mode to be real. With every imaginary mode, which is 1.8% of all, taken as a real one of the same size, the sums over the zone give a mean frequency of 266 cm⁻¹, a zero-point energy of 49.6 meV per atom, and at 298 K an entropy of 24.8 and a heat capacity of 21.3 J/(K·mol of atoms). The lowest gap in the spectrum runs from 533 to 661 cm⁻¹.", "It's calculated as a metal, without LO–TO splitting, so if the real crystal has a gap, the top of each band of modes may be too low.", "The forces are those of its calculated antiferromagnetic order at 0 K.", "The remaining notes are on the crystal's structure and ground state.", "The Fe ions lie on a symmetry axis and, by a rough count from the net moment, may have their d level partly filled, and no run started from a Jahn–Teller distortion that alternates from ion to ion. So r²SCAN+U could have missed a gap that needs such a distortion, or an order of the orbitals or charges.", "The crystal comes out as a metal with its U, which suits insulators: a U favours moments, and an order of charges or orbitals that would open a gap can be missed."]}, "run_times": {"this_property": ["Our DFT code, r²SCAN+U single point, 30 runs (spin-polarised): from 21 s (20 atoms, 256 k-points) to 4.4 min (40 atoms, 128 k-points) on 16 vCPUs, summing to 59 min.", "phonopy, phonon spectrum and thermal properties from given force constants (10 atoms): 3 s on 4 vCPUs (AMD EPYC).", "phonopy, phonon density of states from given force constants (10 atoms): 3 s on 4 vCPUs (AMD EPYC).", "phonopy, phonon dispersion from given force constants (10 atoms): 2 s on 4 vCPUs (AMD EPYC).", "Together these used 16 vCPU-hours."]}}